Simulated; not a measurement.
{"formula": "Ca6MnN5", "space_group": "P6_3/mcm", "property": "surface energy and band edges", "of": {"face": "(1 0 -1 1)", "terminations": ["N, with Ca at 0.76 Å and MnN at 1.40 Å beneath it as cut", "Ca, with N at 0.28 Å, N at 0.92 Å, Ca at 1.02 Å, Ca at 1.17 Å and Ca at 1.68 Å beneath it as cut"]}, "method": {"name": "r²SCAN on a slab", "program": "dft", "known_error": "Magnets with a gap are untested, and on ten faces of other crystals ionisation energies were on average 0.8 eV too low in r²SCAN and 0.4 eV off in HSE06, and up to 1.7 and 1.1 too low."}, "notes": ["The slab was started in the crystal's magnetic order, and no other was tried at the face.", "The band edges are the crystal's own, and leave out the face's states in the gap, which either side may hold.", "The moments are sizes, for each element's outermost atoms, however deep those lie. Each is within a sphere whose radius is about 0.4 of its atom's shortest bond, so a change in that bond at the face changes the value by that alone.", "The cut isn't flat, but goes round some atoms.", "The cut breaks 19.3 Ca–N (2.40 to 2.72 Å) bonds per nm², for the two new faces together.", "The slab's two sides differ, so its energy and stress are their means, and any pair of numbers is in the order of the terminations.", "The slab's atoms weren't shaken in DFT, so any distortion that orders the orbitals at the face may have been missed. In our tests with a U on six faces whose ions have a choice of orbitals, shaking lowered two surface energies, by 12 and 23%.", "The slab is bare and stoichiometric. A learned potential (PET-OMat) chose its cut and starting positions, from which r²SCAN relaxed it, with its middle held. A reconstruction may have been missed.", "The remaining notes are on the crystal's structure and ground state.", "r²SCAN can choose the wrong magnetic order, or give one to a crystal that really has none."], "caution": "The crystal's structure or ground state is in some doubt; see the notes after the results.", "values": {"mean_surface_energy_J_per_m2": 1.06, "ionisation_energy_eV": [2.71, 2.67], "electron_affinity_eV": [1.39, 1.35], "filled_surface_states_above_valence_top_eV": 0.3, "empty_surface_states_below_conduction_bottom_eV": 0.4, "mean_tensile_surface_stress_averaged_over_directions_N_per_m": 0.3, "outer_atoms_move_out_from_slab_middle_A": [{"N": -0.23}, {"Ca": -0.08}], "moment_within_spheres_of_topmost_atoms_μB": [{"Mn": 0.87}, {"Mn": 1.62}], "their_moment_within_spheres_in_the_crystal_μB": [{"Mn": 1.63}, {"Mn": 1.63}]}, "structure": {"cell": {"a": 6.193, "c": 12.26}, "sites": [["Ca", "12k", 0.396, 0, 0.1189], ["Mn", "2a", 0, 0, 0.25], ["N", "4d", "1/3", "2/3", 0], ["N", "6g", 0.7142, 0, 0.25]], "relaxed_in": "r²SCAN", "starting_structure": "a calculated one from the Materials Project", "slab": {"atoms": 240, "thickness_A": 24.6, "surface_cell": {"a": 12.39, "b": 13.74, "gamma": 77.0}}}, "ground_state": {"method": "r²SCAN", "program": "dft", "energy_above_hull_meV_per_atom": 0, "magnetic_order": "antiferromagnetic"}, "notes_on_the_results": {"notes": ["A calculation of the band edges in HSE06 failed.", "The remaining notes are on the crystal's structure and ground state.", "Without a U, the gap in r²SCAN of a compound with moments on an open d shell can be several times too narrow."]}, "run_times": {"this_property": ["The learned potential PET-OMat, first guess at the structure, which DFT may not use (48 atoms): 14 s on 4 vCPUs (AMD EPYC).", "The learned potential PET-OMat, screening and relaxations of candidate slabs, 5 runs: from 12 s (at most 96 atoms) to 9.4 min (at most 200 atoms, 5 faces) on 16 vCPUs, summing to 23 min.", "r²SCAN relaxation in a fixed cell (96 atoms, 3 k-points, spin-polarised, cell with vacuum, 6 steps): 2.0 min on 16 vCPUs (AMD EPYC).", "r²SCAN relaxation in a fixed cell (144 atoms, 4 k-points, spin-polarised, cell with vacuum, 7 steps): 17 s on one H100 GPU.", "r²SCAN single point, 3 runs (spin-polarised): from 24 s (48 atoms, 50 k-points) to 4.4 min (96 atoms, 10 k-points, cell with vacuum) on 16 vCPUs, summing to 6.2 min.", "r²SCAN single point (144 atoms, 9 k-points, spin-polarised, cell with vacuum): 5.0 min on 32 vCPUs (AMD EPYC).", "r²SCAN relaxation in a fixed cell, 4 runs (spin-polarised, cell with vacuum): from 2.0 min (48 atoms, 6 k-points, 6 steps) to 55 min (96 atoms, 24 k-points, 12 steps) on 16 vCPUs, summing to 72 min.", "r²SCAN relaxation in a fixed cell (240 atoms, 4 k-points, spin-polarised, cell with vacuum, 7 steps): 16 min on 32 vCPUs (Intel Xeon).", "r²SCAN single point, 14 runs (spin-polarised): from 14 s (48 atoms, 16 k-points) to 23 min (96 atoms, 54 k-points, cell with vacuum) on 16 vCPUs, summing to 1.7 h.", "r²SCAN single point (240 atoms, 9 k-points, spin-polarised, cell with vacuum): 21 min on 32 vCPUs (Intel Xeon).", "r²SCAN single point with band energies, 2 runs (spin-polarised): 19 s (48 atoms, 8 k-points, bands at 1 k-point) and 14 min (144 atoms, 10 k-points, bands at 14 k-points, cell with vacuum) on 16 vCPUs (Intel Xeon).", "r²SCAN single point with band energies (240 atoms, 9 k-points, bands at 14 k-points, spin-polarised, cell with vacuum): 44 min on 32 vCPUs (Intel Xeon).", "HSE06 single point (48 atoms, 8 k-points, spin-polarised): 34 s on 32 vCPUs (AMD EPYC).", "HSE06 single point, 2 runs (spin-polarised, cell with vacuum): 6.5 min (48 atoms, 8 k-points) and 13 min (96 atoms, 3 k-points) on 16 vCPUs.", "HSE06 single point, out of memory (144 atoms, 4 k-points, spin-polarised, cell with vacuum): 42 s on 16 vCPUs (Intel Xeon).", "Together these used 110 vCPU-hours and 17 s of an H100.", "These runs were for 4 cuts of its faces together."]}}